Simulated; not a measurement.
{"formula": "ZnPdTeO6", "space_group": "P-31c", "property": "dielectric response", "method": {"name": "r²SCAN perturbation theory, at 0 K", "program": "dft", "known_error": "In our tests against measurements, in r²SCAN, electronic permittivities over 5, in transition metals' compounds, were typically 16% too high (12 crystals), and static ones under 20 in those compounds were 13% off (10, mostly measured at room temperature)."}, "notes": ["The indices and the reflectance, at normal incidence, hold well below the gap and above the vibrations, and the polarisability is by Clausius and Mossotti's relation. A single permittivity is a mean over directions, and the single index and the reflectance follow from the mean electronic permittivity. The principal indices are listed lowest first, and the birefringence is their spread.", "Tensors have x along a and y in the plane of a and b, and a Born tensor is that of the atom at its site's listed position, with a row for each direction of the field.", "The listed frequencies are harmonic, at Γ and transverse, with each degenerate set given once. Stability away from Γ wasn't calculated.", "The values leave out spin–orbit coupling.", "The remaining notes are on the crystal's structure and ground state.", "The gap of an oxide of Zn, Cd, In or tetravalent Sn in r²SCAN is often half the real one."], "caution": "Some of these results are doubtful; see the notes after them.", "structure": {"cell": {"a": 5.09, "c": 8.953}, "sites": [["Zn", "2b", 0, 0, 0], ["Pd", "2c", "1/3", "2/3", 0.25], ["Te", "2d", "2/3", "1/3", 0.25], ["O", "12i", 0.0083, 0.3547, 0.6316]], "relaxed_in": "r²SCAN", "starting_structure": "a calculated one from the Alexandria database"}, "values": {"static_permittivity": 13.3, "electronic_permittivity": 5.87, "ionic_permittivity": 7.39, "refractive_index": 2.42, "principal_refractive_indices": [2.087, 2.573, 2.573], "birefringence": 0.486, "reflectance_below_the_gap": 0.173, "electronic_polarisability_Å3_per_formula_unit": 14.8, "static_permittivity_tensor": [[14.0, 0, 0], [0, 14.0, 0], [0, 0, 11.8]], "electronic_permittivity_tensor": [[6.62, 0, 0], [0, 6.62, 0], [0, 0, 4.36]], "born_charges_e": [{"site": "Zn", "mean": 2.95, "tensor": [[2.79, 0.27, 0], [-0.27, 2.79, 0], [0, 0, 3.26]]}, {"site": "Pd", "mean": 2.69, "tensor": [[3.31, 0, 0], [0, 3.31, 0], [0, 0, 1.45]]}, {"site": "Te", "mean": 4.96, "tensor": [[6.12, 0, 0], [0, 6.12, 0], [0, 0, 2.66]]}, {"site": "O", "mean": -1.77, "tensor": [[-2.56, -0.57, 0.39], [-0.08, -1.51, -0.41], [0.41, -0.41, -1.23]]}], "infrared_active_frequencies_cm-1": [130, 133, 152, 195, 236, 265, 318, 351, 530, 567, 575, 599, 609, 668], "permittivity_that_each_adds": [0.0, 2.18, 1.88, 0.0, 0.02, 0.01, 0.8, 0.1, 1.91, 0.02, 0.0, 0.08, 0.3, 0.09], "other_optical_frequencies_cm-1": [73, 137, 183, 185, 286, 302, 325, 366, 381, 398, 533, 546, 556, 579, 585, 593, 644, 661, 669, 689], "highest_polar_longitudinal_frequency_cm-1": 694}, "ground_state": {"method": "r²SCAN", "program": "dft", "energy_above_hull_meV_per_atom": 0, "magnetic_order": "none"}, "notes_on_the_results": {"notes": ["The k-mesh may be coarse for the vibrations. It wasn't refined further, since a small error in their forces would change the static permittivity by under 4%.", "Of the 7.39 that the ions add to the mean permittivity, 2.18 comes from the vibration at 133 cm⁻¹ (kinetic energy 75% Zn, 13% O and 11% Pd), 1.91 from that at 530 cm⁻¹ (81% O and 18% Pd) and 1.88 from that at 152 cm⁻¹ (83% Zn). The polar vibrations' mean frequency, weighted by what each adds and taken over inverse squares, is 182 cm⁻¹.", "The lowest optical vibration's kinetic energy is 39% Te, 34% Pd and 27% O, and the highest one's 81% O and 11% Pd.", "The structure's symmetry forbids piezoelectricity."]}, "run_times": {"this_property": ["r²SCAN DFPT Γ-point phonons, permittivity and Born charges with their ground state (18 atoms, 75 k-points, further k-points of its own for the field's response): 44 s on 16 vCPUs (AMD EPYC)."]}}